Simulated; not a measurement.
{"formula": "Sr8Ag2P", "space_group": "C2/m", "property": "relaxed structure and formation energy", "method": {"name": "r²SCAN+rVV10", "program": "dft", "known_error": "On crystals of molecules or chains in our tests, it missed measured formation enthalpies by 0.07 eV per atom and volumes by 3% on average. Its competing phases and elements may have used any of our builds. Put on one zero, their energies agreed within 0.13 meV per atom in nine of ten, but about one magnetic run in fifty ended in another state."}, "notes": ["A learned potential took the relaxation's first steps, and DFT finished it. No distortion of lower symmetry was looked for, except any that an order of spins or orbitals brings, so the crystal may be unstable against one.", "The hull is built from a list of measured and predicted phases of these elements, in the same method. Most of those were relaxed by a learned potential and then loosely by DFT, which in a few left the potential's cell as it was.", "In our tests the cohesive energies of 22 transition metals missed by 0.4 eV per atom on average, and a compound carries its elements' errors in proportion.", "The states at the Fermi level are averaged over about 0.1 eV.", "A label such as Sr1 counts that element's sites, in the structure's order.", "The formation energy is relative to fcc Sr (ferromagnetic in r²SCAN+rVV10, unlike the real metal; the moments lower that metal by about 8 meV per Sr atom), fcc Ag and black P (measured enthalpies usually start from red P or else from white P, which lies higher).", "Our list of phases has no other structure of this formula, so none was compared."], "caution": "Some of these results are doubtful; see the notes after them.", "structure": {"cell": {"a": 14.708, "b": 8.03, "c": 8.296, "beta": 90.51}, "sites": [["Sr", "4i", 0.1976, 0, 0.1099], ["Sr", "4i", 0.2964, 0, 0.6011], ["Sr", "8j", 0.0407, 0.2504, 0.7516], ["Ag", "4i", 0.0943, 0, 0.4578], ["P", "2a", 0, 0, 0]], "relaxed_in": "r²SCAN+rVV10", "before_relaxation": {"source": "a calculated one from the Alexandria database", "space_group": "C2/m", "cell": {"a": 14.765, "b": 8.005, "c": 8.424, "beta": 90.43}, "sites": [["Sr", "4i", 0.1974, 0, 0.1075], ["Sr", "4i", 0.2993, 0, 0.6047], ["Sr", "8j", 0.0419, 0.2472, 0.7492], ["Ag", "4i", 0.0984, 0, 0.4558], ["P", "2a", 0, 0, 0]]}}, "values": {"formation_energy_eV_per_atom": -0.301, "energy_above_hull_meV_per_atom": 90, "cohesive_energy_eV_per_atom": 2.61, "band_gap_eV": 0.0, "states_at_fermi_level_per_eV_per_atom": 0.63, "unenhanced_sommerfeld_coefficient_mJ_per_K2_per_mol_of_atoms": 1.48, "density_g_per_cm3": 3.21, "volume_Å3_per_atom": 44.53, "magnetic_order": "ferromagnetic", "kind_of_order_is_decided_in_this_method": false, "net_moment_μB_per_formula_unit": 0.89, "dimensions_of_bonding": 1, "is_polar": false, "nearest_neighbours_Å": {"Ag–Ag": 2.87, "Sr–P": 2.94, "Sr–Ag": 3.19}, "neighbours": {"Sr1": "1 P at 3.04 Å and 1 Ag at 3.27 Å (P–Sr–Ag 79°)", "Sr2": "1 Ag at 3.19 Å", "Sr3": "1 P at 2.94 Å and 2 Ag at 3.26 and 3.31 Å", "Ag": "1 Ag at 2.87 Å and 6 Sr at 3.19 to 3.31 Å", "P": "6 Sr (4 at 2.94 and 2 at 3.04 Å) [PSr₆ octahedron, angles 86 to 94°]"}, "lowest_mixture_of_other_formulas": [{"formula": "Sr3Ag2", "space_group": "R-3", "share_of_atoms": 0.455, "formation_energy_eV_per_atom": -0.211, "structure_is_from": "the Materials Project"}, {"formula": "Sr", "share_of_atoms": 0.303}, {"formula": "Sr5P3", "space_group": "P6_3/mcm", "share_of_atoms": 0.242, "formation_energy_eV_per_atom": -1.217, "structure_is_by_analogy": true}], "energy_above_that_mixture_meV_per_atom": 90}, "notes_on_the_results": {"notes": ["The strongest bonds, judged by their lengths, form chains, and the shortest contact between those is Sr–Sr at 4.01 Å.", "The magnetic order is undecided, since no order with opposed spins was tried. DFT often gives a metal weak moments that the real one lacks, so this one's may not be real.", "The Sr–Sr contact of 4.01 Å isn't counted as a bond, but is at most 5% longer than the bonds in Sr metal, so the crystal's bonding may well be three-dimensional after all."]}, "run_times": {"relaxation_and_ground_state": ["The learned potential PET-MAD, first guess at the structure, which DFT may not use (11 atoms): 11 s on 4 vCPUs (AMD EPYC).", "r²SCAN+rVV10 single point (11 atoms, 18 k-points, spin-polarised): 36 s on 4 vCPUs (AMD EPYC).", "r²SCAN+rVV10 single point, 3 runs (11 atoms, 72 k-points, light settings): from 9 s to 17 s (spin-polarised) on 16 vCPUs (AMD EPYC), summing to 37 s.", "r²SCAN+rVV10 relaxation, 4 runs (11 atoms): from 10 s (180 k-points, 2 steps) to 69 s (90 k-points, spin-polarised, 5 steps) on 16 vCPUs (AMD EPYC), summing to 2.5 min.", "r²SCAN+rVV10 single point with band energies (11 atoms, 200 k-points, bands at 149 k-points, spin-polarised): 2.6 min on 16 vCPUs (Intel Xeon).", "Together these used 95 vCPU-minutes."]}}